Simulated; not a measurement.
{"formula": "YPSe4", "space_group": "P-1", "property": "orbital make-up of the electronic states", "method": {"name": "r²SCAN+rVV10, with Löwdin's projections of the states", "program": "our DFT code", "known_error": "In our tests on 61 crystals, our DFT code and VASP agreed within 0.05 eV on a centre and 1 point on a share nine times in ten, but another choice of orbitals often changes a share by 10 to 60% of itself, and typically moves a centre by 0.1 eV, or by 0.3 for an early metal's d and 0.7 for a metal's p."}, "notes": ["Our DFT code projects the states on free atoms' orbitals, made orthogonal by Löwdin's method, and our own script averages over energy, so counts and shares are approximate.", "A shell's centre is the mean energy of the middle 80% of its filled states, over all its element's atoms, and its marks are the means around their 10% and 90% points. Its count includes its share of the bonds, so a formally empty shell has one too.", "Energies are from the valence-band top, and states are counted down to −17 eV. A shell may have gaps between its marks, so its centre is a mean and needn't be a level. Weight in a distant band can pull a mark far out, and the centre too.", "The shares of the highest filled and the lowest empty state are means over any states that are degenerate with them. Those within 0.3 eV can differ, since a flatter band nearby can outweigh that state.", "The rest of the states lies in shells that aren't named, such as most elements' outer s, or in no orbital, as between the atoms. Most metals' empty p shells aren't projected on, so their neighbours' counts and shares take in part of that weight.", "The d shell of Y is wide enough to take in part of the neighbours' states, so its weight in the filled states can be too high.", "These states are calculated without spin–orbit coupling, which would split Se 4p.", "The remaining notes are on the crystal's structure and ground state.", "The gap in r²SCAN+rVV10 is typically 20 to 30% too narrow, by our tests."], "structure": {"cell": {"a": 6.676, "b": 6.862, "c": 7.138, "alpha": 85.67, "beta": 87.79, "gamma": 83.23}, "sites": [["Y", "2i", 0.2076, 0.2061, 0.0648], ["P", "2i", 0.3048, 0.7625, 0.7968], ["Se", "2i", 0.0861, 0.0282, 0.7352], ["Se", "2i", 0.1123, 0.5257, 0.7595], ["Se", "2i", 0.3857, 0.7688, 0.0966], ["Se", "2i", 0.4287, 0.258, 0.386]], "relaxed_in": "r²SCAN+rVV10", "starting_structure": "a calculated one from the Open Quantum Materials Database"}, "values": {"filled_shells": {"Y 4d": {"electrons_per_atom": 1.7, "centre_eV": null, "lower_mark_eV": null, "upper_mark_eV": -0.8}, "P 3p": {"electrons_per_atom": 2.9, "centre_eV": null, "lower_mark_eV": null, "upper_mark_eV": -3.9}, "Se 4p": {"electrons_per_atom": 4.4, "centre_eV": -2.23, "lower_mark_eV": -5.4, "upper_mark_eV": -0.6}}, "shares_within_0.3_eV_of_the_valence_band_top_percent": {"Se 4p": 92, "Y 4d": 4, "P 3p": 1, "the rest": 3}, "shares_within_0.3_eV_of_the_conduction_band_bottom_percent": {"Se 4p": 37, "Y 4d": 33, "P 3p": 2, "the rest": 28}, "shares_of_the_highest_filled_state_percent": {"Se 4p": 93, "Y 4d": 4, "the rest": 3}, "shares_of_the_lowest_empty_state_percent": {"Se 4p": 35, "Y 4d": 34, "P 3p": 1, "the rest": 30}}, "ground_state": {"method": "r²SCAN+rVV10", "program": "our DFT code", "energy_above_hull_meV_per_atom": 0, "magnetic_order": "none"}, "notes_on_the_results": {"notes": ["Part of Y 4d lies far down, among the s bands, which pull its lower mark down to −11.4 eV, and can pull its centre too, which comes out at −2.99 eV, so neither is given as a value.", "Part of P 3p lies far down, among the s bands, which pull its lower mark down to −12.9 eV, and can pull its centre too, which comes out at −6.59 eV, so neither is given as a value."]}, "run_times": {"this_property": ["Our DFT code, r²SCAN+rVV10 single point with density of states (12 atoms, 4×4×4 k-mesh, 576-point k-mesh for the density of states): 51 s on 16 vCPUs (AMD EPYC)."]}}